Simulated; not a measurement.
{"formula": "Nb2W2Mo3", "space_group": "C2/m", "property": "optical response and colour of a metal", "method": {"name": "r²SCAN", "program": "our DFT code", "known_error": "In our tests on 21 metals, its reflectance near 633 nm missed the measured one by 4 percentage points in the median, but by 19 to 28 in copper, TiN and AuAl₂, and in an earlier test by 38 in VN."}, "notes": ["The spectrum is that of independent particles, without local fields or spin–orbit coupling. The free electrons' damping isn't calculated, but taken as 0.1 eV. The transitions between bands are smeared by 0.1 eV, and their lifetimes, which would smooth peaks and dips, are left out.", "A reflectance is a flat surface's at normal incidence, and the colour is that of its mirror reflection in daylight. They and ε are means over polarisations. The film is free-standing and has that mean ε, and the sunlight is AM1.5G. The sphere is far smaller than the wavelength, and a value for a range is a mean over photon energy.", "The lowest plasmon is taken as the first energy at which ε₁ rises through zero with an ε₂ under 2, or under 5 if that zero is sharp. The strongest peak of energy loss can lie far higher. Over 8 eV ε₁ often grazes zero, so the plasmon can be many eV wide, and another zero could have counted. Its energy hasn't been tested against measurement."], "values": {"unscreened_plasma_energy_of_free_electrons_eV": 6.91, "least_unscreened_plasma_energy_over_polarisations_eV": 6.59, "polarisation_of_plasmon_and_onset": "none, as they are those of the mean ε", "lowest_plasmon_eV": 10.94, "interband_onset_eV": null, "reflectance_percent": {"450 nm": 58, "550 nm": 57, "633 nm": 60, "650 nm": 61}, "permittivity_at_633_nm": {"ε1": -2.8, "ε2": 26}, "interband_ε2": {"0.5 eV": 60, "0.75 eV": 36, "1 eV": 36, "1.25 eV": 34, "1.5 eV": 30, "2 eV": 25, "3 eV": 21, "5 eV": 24}, "plasmonic_quality_−ε1/ε2_at_633_nm": 0.1, "colour_CIELAB": {"L*": 80, "a*": 2, "b*": 0, "C*": 2}, "sunlight_absorbed_by_an_opaque_piece_percent": 34, "daylight_through_a_10_nm_film_percent": 17, "width_of_hyperbolic_range_eV": 0.0, "absorption_of_a_small_sphere_in_water_um2_per_um3": {"400 to 700 nm": 11, "700 to 1350 nm": 4.0}, "mean_interband_ε2_from_800_to_2500_nm": 36}, "structure": {"cell": {"a": 10.12, "b": 3.189, "c": 7.138, "beta": 98.13}, "sites": [["Nb", "4i", 0.289, 0, 0.8543], ["W", "4i", 0.4298, 0, 0.2892], ["Mo", "2a", 0, 0, 0], ["Mo", "4i", 0.1416, 0, 0.4317]], "relaxed_in": "r²SCAN", "starting_structure": "a calculated one from the Alexandria database"}, "ground_state": {"method": "r²SCAN", "program": "our DFT code", "energy_above_hull_meV_per_atom": 31, "magnetic_order": "none"}, "repeats": [{"of": "a metal's optical spectrum", "report": ["Where the record gives no value, any figure that this repeat has for it isn't a value either.", "Optical spectrum by independent particles, in VASP with r²SCAN, on the structure that r²SCAN relaxed in our DFT code, without local fields or spin–orbit coupling. It takes from our DFT code what the highest bands add to ε₁. The free electrons' damping isn't calculated, but taken as 0.1 eV. VASP smears the transitions by 0.25 eV, against 0.1 in our DFT code, so more of the lowest ones' absorption can show at 0.5 eV. VASP's usual k-meshes left some of the spectrum's values unsettled, so they are all from a denser run.", "The free electrons' plasma energy is 6.86 eV (7.3 along b, 6.7 at 42° from a and 6.5 at 34° from c). The plasmon is given for light polarised in the direction in which the crystal conducts best. That polarisation's ε₁ first rises through zero at 2.17 eV, but with an ε₂ of 25 that is too damped to count as a plasmon. The lowest zero that is sharp, or has little loss, is the plasmon at 14.75 eV.", "The transitions between bands give a mean ε₂ of 93 at 0.5 eV, 34 at 1 eV, 26 at 2 eV, 22 at 3 eV and 23 at 5 eV. Up to 8 eV, it has a peak of 23 at 4.8 eV. For light polarised in the direction in which the crystal conducts best, their ε₂ is already over 1 at 0.3 eV, the lowest energy that is looked at, so no onset is given. A clear window, in which it stays under 1 just above the plasmon, is looked for only where the plasmon lies under 5 eV.", "At 633 nm (1.96 eV) the mean ε is −2.4 + 27i, so that −ε₁/ε₂ is 0.09, and a flat surface reflects 60%, as a mean over polarisations.", "It reflects 57% at 450 nm, 57% at 550 nm and 60% at 650 nm. In daylight that is a lightness L* of 81, with a* = 2 (red is positive and green negative) and b* = 0 (yellow is positive and blue negative), for a chroma of 2.", "An opaque piece absorbs 34% of sunlight (AM1.5G), and a free film 10 nm thick, with its ε averaged over directions, would pass 17% of daylight.", "A sphere of it in water, far smaller than the wavelength, has a cross-section for absorption, in μm² for each μm³, of 11 from 400 to 700 nm and 4.0 from 700 to 1350 nm, as means over photon energy. It has no strong, clear peak between 0.5 and 5 eV, but rises to 23 by 5 eV. The sphere's plasmon needs ε₁ near −3.5 and a small ε₂.", "From 800 to 2500 nm the transitions between bands give a mean ε₂ of 41. Within that range their ε₂ is 93 at 0.5 eV, 43 at 0.75 eV, 34 at 1 eV, 32 at 1.25 eV and 30 at 1.5 eV.", "From 2.17 eV to 2.40 eV, ε₁ is negative for one polarisation and positive for another, and that is the widest of several such stretches. But to count as hyperbolic it has to be larger in size than ε₂ in both, and no such range is 0.05 eV wide. Within that stretch it comes nearest at 2.25 eV, where ε is −0.69 + 25i along a and 0.67 + 24i along b.", "These values are from the mean of the spectra on several k-meshes, whose plasma energies are 6.8, 6.8 and 6.9 eV."]}], "notes_on_the_results": {"notes": ["The free electrons' plasma energy is 6.91 eV (7.2 along b, 6.9 at 42° from a and 6.6 at 34° from c). The mean ε₁ first rises through zero at 2.23 eV, but with an ε₂ of 25 that is too damped to count as a plasmon. The lowest zero that is sharp, or has little loss, is the plasmon at 10.94 eV.", "Up to 8 eV, the mean ε₂ of the transitions between bands has a local peak of 24 at 4.9 eV. It is already over 1 at 0.3 eV, the lowest energy that is looked at, so no onset is given. A clear window, in which it stays under 1 just above the plasmon, is looked for only where the plasmon lies under 5 eV.", "The absorption of a small sphere of it in water has no strong, clear peak between 0.5 and 5 eV, but rises to 22 μm² per μm³ by 5 eV. The sphere's plasmon needs ε₁ near −3.5 and a small ε₂.", "From 2.18 eV to 2.33 eV, ε₁ is negative for one polarisation and positive for another, and that is the widest of several such stretches. But to count as hyperbolic it has to be larger in size than ε₂ in both, and no such range is 0.05 eV wide. Within that stretch it comes nearest at 2.25 eV, where ε is −0.57 + 25i along a and 0.56 + 24i along b."]}, "run_times": {"this_property": ["Our DFT code, r²SCAN single point with independent-particle optics (7 atoms, 576 k-points, 288-point k-mesh for the optics, 120 bands, k·p interpolation between the k-points): 3.3 min on 4 vCPUs (AMD EPYC)."]}}